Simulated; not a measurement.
{"formula": "Ag2MnSbS4", "space_group": "Pmn2_1", "property": "Mössbauer parameters", "of": {"nucleus": "121Sb"}, "method": {"name": "r²SCAN", "program": "dft", "known_error": "In our tests its isomer shifts missed 16 measured ones by 0.5 mm/s on average, and its quadrupole couplings missed 83 measured ones of various elements, three of them Sb's, by 10% in the median."}, "notes": ["The parameters are for atoms at rest. Velocities are for the γ ray of 37.13 keV. The coupling is eQVzz, for the ground level's tabulated quadrupole moment Q of −543 mb (Stone, IAEA, INDC(NDS)-0833, 2021).", "The hyperfine field rests on the calculated magnetic order, leaves out its orbital and dipolar parts, and isn't given as a value. At Sb in Pd₂MnSb it was 15% too large (Phys. Rev. C 13, OSTI 7362589).", "The isomer shift is against InSb, from the density at the nucleus by a straight line that is fitted to the measured shifts of 16 sites. In our tests that line put InSb itself at +0.47 mm/s, and not at zero. How well it ranks similar crystals hasn't been tested.", "Spin–orbit coupling is left out, which can move the gradients at and beside Sb. In our tests it moved some heavy elements' by next to nothing, and Bi's in Bi₂Se₃ by over half.", "The gradients are those of the magnetic state, whose order, uneven filling of the orbitals or slight distortion can give a site a gradient or an asymmetry that the structure's symmetry forbids.", "The remaining notes are on the crystal's structure and ground state.", "r²SCAN can give a metal moments that are too large, or that the real one lacks, and can choose the wrong order."], "caution": "The crystal's structure or ground state is in some doubt; see the notes after the results.", "values": {"sites": {"Sb": {"isomer_shift_mm_per_s": -4.12, "quadrupole_coupling_mm_per_s": 2.08, "Vzz_1e21_V_per_m2": -4.75, "asymmetry": 0.05, "Vzz_axis": "at 35° to its shortest bond (to S)", "contact_hyperfine_field_T": null}}}, "structure": {"cell": {"a": 8.427, "b": 6.883, "c": 6.562}, "sites": [["Ag", "4b", 0.248, 0.1822, 0], ["Mn", "2a", 0, 0.3381, 0.4958], ["Sb", "2a", 0, 0.6991, 0.0091], ["S", "2a", 0, 0.3619, 0.1301], ["S", "2a", 0, 0.6568, 0.636], ["S", "4b", 0.2224, 0.1718, 0.614]], "relaxed_in": "r²SCAN", "starting_structure": "a calculated one from the Alexandria database"}, "ground_state": {"method": "r²SCAN", "program": "dft", "energy_above_hull_meV_per_atom": 83, "magnetic_order": "ferromagnetic"}, "notes_on_the_results": {"notes": ["At Sb the calculation gives a contact hyperfine field of −245.8 T, counted as positive along the crystal's net spin moment.", "By Löwdin's projections, Sb's valence shell holds 1.73 s and 2.38 p electrons, of which the p orbital along the axis of Vzz holds 0.82 electrons, and the two across it 0.78 each on average. These counts move charge from anions to cations, so they compare only between sites with like neighbours, and to about 0.03 electron. In our tests an imbalance of under 0.2 electron followed the gradient poorly. In a few test crystals an s electron was worth about −19 mm/s of shift, and a p electron +1.", "The remaining notes are on the crystal's structure and ground state.", "The ground state's bands, in r²SCAN, touch or overlap only slightly, and that functional can close a real gap."]}, "run_times": {"this_property": ["r²SCAN single point with electric field gradients, 2 runs (16 atoms, spin-polarised): 88 s (240 k-points) and 2.5 min (490 k-points) on 16 vCPUs (AMD EPYC).", "r²SCAN single point (16 atoms, 240 k-points, spin-polarised): 1.8 min on 16 vCPUs (AMD EPYC).", "Together these used 92 vCPU-minutes."]}}